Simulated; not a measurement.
{"formula": "CuAlSe2", "space_group": "P-4m2", "property": "barrier to an ion's migration", "of": {"ion": "Cu", "charge": 1, "mechanism": "vacancy", "path": "the easiest"}, "method": {"name": "HSE06 in a supercell, on paths from nudged elastic bands in the learned potential PET-MAD", "program": "The DFT code, with UPET 0.3.1 and ASE 3.30 for the paths", "known_error": "In our tests on 21 barriers of charged defects in insulators, nearly all of them vacancies, HSE06 missed the measured one by 0.16 eV on average and was too low in 17, where r²SCAN missed by 0.13 eV."}, "notes": ["The barrier is the least energy, above the lowest form of one isolated vacancy, at which the hops that were found join into an endless path. The energy to make the vacancy, its binding to other defects, and zero-point motion are left out.", "The supercell has 64 atoms and repeats every 11.4 Å, with the crystal's lattice held. The vacancy is made by removing Cu⁺, against a uniform background charge, so no polaron goes with it. The lattice is r²SCAN+rVV10's, and HSE06's own could give another barrier. Nothing is added to HSE06 for the dispersion forces that the ground state's method has. The potential has no notion of charge, so its own energies may be those of another charge.", "The potential's own figures and the size corrections come from structures that the learned potential PET-MAD relaxed and DFT didn't. The potential was trained on r²SCAN, and has no notion of charge.", "Each energy has its own size correction, for the strain between the defect and its periodic copies, which the potential finds in a cell of 256 atoms. By a sum over point charges, the charge's interaction with its copies makes the barrier too high by about 0.4 eV divided by the static permittivity, which wasn't calculated.", "HSE06 samples the supercell's whole zone with one special k-point.", "The search follows a limited number of forms and hops, and can miss a lower path.", "Fixed settings of the search for hops, unless a run says otherwise: BFGS relaxes the defect's forms to 0.015 eV/Å or for 150 steps, whichever comes first. Each hop is first relaxed halfway along, in up to 5 of the roomiest ways past the atoms in between. Only hops that may bear on a barrier, and a few more, get a band, by one of those ways. Another way gets one only if its middle lies below that band's top, so a lower way can be missed. A band starts with 5 to 9 images between its ends, and has springs of 1 eV/Å² and the improved tangent. FIRE moves it to 0.3 eV/Å or for 25 steps, and then, with its top image climbing and looser limits for the others, to 0.04 eV/Å or for 80 steps. A band that passes a resting place is split there. A top image that hasn't settled is then moved on its own, by BFGS. A hop is given up if its ends relax to other places, if over 0.12 eV/Å is left on its top image, or if an atom jumps over 2.2 Å between images. In a larger cell BFGS relaxes each form and saddle to 0.01 eV/Å or for 110 steps, with a saddle kept from moving along its unstable mode, or along its band if none is found. It counts as lost there if its fastest atom's distance to one of its 4 nearest neighbours changes by over 0.3 Å. Any band still running 120 minutes into the search is stopped, and so is any relaxation at 180 minutes.", "Fixed settings of the denser bands in PET-MAD: up to 12 hops that still have no saddle, and may decide the easiest path or the barrier that was asked for, get such bands from two starts, and keep the lower. Those have 7 to 35 images between their ends, whatever number the run has set, and springs of 5 eV/Å². FIRE moves them whole for up to 250 steps, and only then do their top images climb, by BFGS. They are given up 220 minutes into the search, and in this potential the search's other two limits on time are 180 minutes longer than usual.", "Fixed settings of DFT's correction of a hop: it takes up to 10 quasi-Newton steps, which start from the potential's force constants and move no atom over 0.2 Å. They end once the next is predicted to change the energy by under 0.02 eV, or 0.06 after the last that is allowed, and that change is added. A saddle whose first forces reach 0.15 eV/Å (rms) is also tested by a step off it, if any step is left. HSE06 takes its own such steps after the semilocal functional's, from that one's geometry and force constants wherever it has settled the cell.", "The remaining notes are on the crystal's structure and ground state.", "r²SCAN+rVV10 puts Cu's and Ag's filled d levels too high, so such a compound's gap is typically 0.6 to 1.1 eV too narrow, and can close."], "caution": "Some of these results are doubtful; see the notes after them.", "structure": {"cell": {"a": 3.868, "c": 5.691}, "sites": [["Cu", "1a", 0, 0, 0], ["Al", "1b", 0.5, 0.5, 0], ["Se", "2g", 0, 0.5, 0.2667]], "relaxed_in": "r²SCAN+rVV10", "starting_structure": "a calculated one from the Alexandria database"}, "values": {"barrier_eV": 0.57, "path_crosses_the_crystal": "along c", "hops_calculated_in_DFT": [{"between": "two Cu sites", "length_Å": 5.69, "direction": "along c", "saddle_above_the_lowest_form_eV": 0.57}], "neighbours_of_the_moving_ion": {"at_the_limiting_saddle": "2 Se at 2.25 Å and 4 Al at 3.06 to 3.10 Å", "nearest_other_atom_there": "Se at 3.28 Å", "nearest_Se_there_had_they_not_moved": "1.94 Å", "nearest_Se_when_it_is_on_its_lattice_site": "4 at 2.46 Å"}, "size_correction_in_the_barrier_eV": 0.0, "by_the_learned_potential_alone": {"barrier_eV": 0.65, "energies_along_the_limiting_hop_without_size_correction_eV": [0.0, 0.15, 0.51, 0.65, 0.32, 0.12, 0.31, 0.65, 0.52, 0.17, 0.0], "limiting_hop_bows_by_Å": 0.0}}, "ground_state": {"method": "r²SCAN+rVV10", "program": "dft", "energy_above_hull_meV_per_atom": 100, "magnetic_order": "none"}, "notes_on_the_results": {"notes": ["The path passes a resting place that DFT didn't calculate, and that the potential, on a structure that it alone relaxed, puts within 0.12 eV of the lowest form. If DFT had it lower than that form, the barrier would be higher by the difference. The search tries no hop longer than 6.3 Å, and the 0.57 eV hop is nearly that long, so it may have missed a lower path.", "In the potential, and before any correction for the cell's size, the limiting hop has a resting place on the way, 0.53 eV below the saddle.", "For comparison, r²SCAN+rVV10 by the DFT code puts the limiting saddle 0.62 eV above the same form of the vacancy, with the same correction for the cell's size, where HSE06 has 0.57. r²SCAN+rVV10's forces were already small for the vacancy, which it left as the potential had relaxed it.", "On the vacancy as the potential had relaxed it, HSE06 found forces of 0.08 eV/Å (rms), and took 1 step, which moved atoms by up to 0.04 Å. On the saddle as r²SCAN+rVV10 had relaxed it, HSE06 found forces of 0.07 eV/Å (rms), and took 1 step, which moved atoms by up to 0.05 Å.", "Of 3 candidate hops, the potential has a finished band for each. With no correction for the cell's size, it has the limiting hop's top at 0.65 eV. The lowest hops that this calculation left to the potential are one of 3.87 Å along a, with its top at 0.92 eV by a path that bows 2.5 Å; one of 5.47 Å along ⟨110⟩, at 1.10 eV by a path that bows 2.8 Å.", "HSE06's barrier was sought only for the easiest path. In the semilocal functional, the easiest path takes 0.62 eV, and joining hops into one network in all three directions takes 0.79 eV, by a calculation that rests partly on structures which only the potential relaxed. As the potential relaxes it, the path of the 0.79 eV hop bows 2.5 Å, so there may be other ways between its ends, which weren't followed.", "To the potential this lattice is squeezed, with a mean pressure of 0.8 GPa, which can shift its own values.", "In the supercell the potential has 0.65 eV for the saddle that limits its own easiest path, and on the same structures, with no atom moved, a second potential, PET-OMat, has 0.55 eV.", "The remaining notes are on the crystal's structure and ground state.", "The crystal lies 100 meV per atom above another structure of this formula, a measured one (COD 1542202) in space group I-42d."]}, "run_times": {"this_property": ["HSE06 single point, 5 runs: from 7 s (4 atoms, 64 k-points) to 84 s (63 atoms, 1 k-point, charged cell) on 16 vCPUs (AMD EPYC), summing to 5.0 min.", "r²SCAN+rVV10 single point, 4 runs: from 5 s (4 atoms, 64 k-points) to 63 s (63 atoms, 1 k-point, charged cell) on 4 vCPUs (Intel Xeon), summing to 2.8 min.", "The learned potential PET-MAD, relaxations and nudged elastic bands for a vacancy's hops, then single points of the smaller cell in PET-OMat (63 atoms, at least 3 paths, minima and saddles relaxed again with 255 atoms): 6.2 min on 16 vCPUs (AMD EPYC).", "The learned potential PET-MAD, finite-difference Hessian to precondition DFT's steps, 2 runs (63 atoms): 47 to 48 s each on 4 vCPUs (AMD EPYC).", "Together these used 3.3 vCPU-hours."]}}